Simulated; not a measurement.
{"formula": "CdF2", "space_group": "Fm-3m", "property": "Seebeck coefficient against doping and temperature", "of": {"carriers": "holes"}, "method": {"name": "Boltzmann equation at a constant relaxation time, on r²SCAN's bands with spin–orbit coupling", "program": "Our DFT code and BoltzTraP2 26.3.1", "known_error": "In our only tests with gaps over 1 eV in r²SCAN, on three oxides and TiCoSb, whose gaps reach 2.2 eV, it fell short of all 14 measured coefficients, typically by a third."}, "notes": ["BoltzTraP2 interpolated the bands from 126 k-points that symmetry leaves distinct, and misses further points near the edges by about 1 meV.", "Each mass is that of one parabolic band with as many holes and the same conductivity or Seebeck coefficient.", "While one sign of carrier conducts, the coefficient depends on how the relaxation time changes with energy, and not on its length. The second set of values has scattering in proportion to the density of states, which in doped crystals missed measurements by more, nearly always falling short, and sometimes had the wrong sign.", "Doping only moves the Fermi level in the static crystal's bands, which is crude at 10²¹ per cm³. Phonon drag and polarons are left out, and whether the crystal can be so doped or so heated isn't calculated.", "The remaining notes are on the crystal's structure and ground state.", "The gap of a halide in r²SCAN is typically 25 to 35% too narrow, by our tests."], "caution": "Some of these results are doubtful; see the notes after them.", "structure": {"cell": {"a": 5.389}, "sites": [["Cd", "4a", 0, 0, 0], ["F", "8c", 0.25, 0.25, 0.25]], "relaxed_in": "r²SCAN", "starting_structure": "a measured one from the Crystallography Open Database"}, "values": {"net_doping_per_cm3": [1e+18, 1e+19, 1e+20, 1e+21], "seebeck_coefficient_microvolt_per_K": {"300 K": [802, 604, 406, 214], "600 K": [875, 676, 478, 281], "900 K": [913, 715, 516, 319]}, "seebeck_coefficient_with_scattering_by_density_of_states_microvolt_per_K": {"300 K": [745, 546, 350, 166], "600 K": [835, 636, 439, 244], "900 K": [880, 683, 485, 288]}, "conductivity_over_relaxation_time_1e18_per_ohm_m_s": {"300 K": [0.0091, 0.091, 0.91, 8.8], "600 K": [0.0074, 0.074, 0.73, 7.2], "900 K": [0.006, 0.06, 0.6, 5.8]}, "fermi_level_below_the_valence_band_top_eV": {"300 K": [-0.18, -0.12, -0.06, 0.01], "600 K": [-0.41, -0.29, -0.17, -0.05], "900 K": [-0.67, -0.49, -0.31, -0.13]}, "conductivity_mass_in_electron_masses": {"300 K": [3.1, 3.1, 3.1, 3.2], "600 K": [3.8, 3.8, 3.8, 3.9], "900 K": [4.7, 4.7, 4.7, 4.8]}, "seebeck_mass_in_electron_masses": {"300 K": [11, 11, 11, 11], "600 K": [9.6, 9.6, 9.6, 9.4], "900 K": [8.6, 8.6, 8.6, 8.5]}, "highest_power_factor_over_relaxation_time_1e10_W_per_m_K2_s": {"300 K": 41, "600 K": 57, "900 K": 59}, "doping_at_that_power_factor_per_cm3": {"300 K": 1e+21, "600 K": 1e+21, "900 K": 1e+21}, "seebeck_coefficient_at_that_power_factor_microvolt_per_K": {"300 K": 214, "600 K": 281, "900 K": 319}, "gap_of_these_bands_eV": 3.79}, "ground_state": {"method": "r²SCAN", "program": "our DFT code", "energy_above_hull_meV_per_atom": 0, "magnetic_order": "none"}, "notes_on_the_results": {"notes": ["The bands have a gap of 3.79 eV, against a gap of 3.79 eV without spin–orbit coupling.", "Within 0.3 eV of their top, the valence bands have maxima at W (6 valleys) and at X (3 valleys, 0.13 eV lower). Valleys with a barrier of under 15 meV between them count as one.", "The highest power factor is sought among the dopings of 10¹⁷ to 10²¹ per cm³ that give the coefficient the carriers' own sign, and leave the Fermi level within 0.5 eV of the gap. At 300, 600 and 900 K it is still rising at one of those limits.", "The remaining notes are on the crystal's structure and ground state.", "Only estimates put some other structures of this formula higher, so one may still be lower. They rest on stored DFT results in our DFT code's r²SCAN+rVV10 and VASP's r²SCAN+D4, shifted by a fit to the scale of our DFT code's r²SCAN. Only the shift depends on structures that a learned potential relaxed."]}, "run_times": {"this_property": ["Our DFT code, r²SCAN+SOC single point with band energies, 3 runs (3 atoms, 6×6×6 k-mesh): from 7 s (bands at 8 k-points) to 9 s (bands at 113 k-points) on 4 vCPUs (Intel Xeon), summing to 24 s.", "BoltzTraP2, band interpolation and Boltzmann transport (3 atoms, 7 bands, 126 irreducible k-points): 12 s on 4 vCPUs (Intel Xeon).", "BoltzTraP2, band interpolation and search for valleys (3 atoms, 7 bands, 126 irreducible k-points): 4 s on 4 vCPUs (Intel Xeon).", "Together these used 2.7 vCPU-minutes."]}}